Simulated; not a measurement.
{"formula": "UOIBr", "space_group": "Pc", "property": "electric field gradients and quadrupole couplings", "method": {"name": "r²SCAN+rVV10", "program": "dft", "known_error": "In our tests on 74 crystals, none a known magnet or with a U, 83 quadrupole couplings lay typically 10% from the measured ones, but small ones can be far off, and in four salts with nearly degenerate d orbitals Fe's Mössbauer splittings were mostly 1.6 to 3 times too large."}, "notes": ["The gradients are for atoms at rest. Vzz is the tensor's principal value of largest size. A coupling is the size of eQVzz/h, for the isotope's tabulated quadrupole moment Q (Stone, IAEA, INDC(NDS)-0833, 2021).", "Spin–orbit coupling is left out, which can move the gradients at and beside U and I. In our tests it moved some heavy elements' by next to nothing, and Bi's in Bi₂Se₃ by over half.", "The gradients are those of the magnetic state, whose order, uneven filling of the orbitals or slight distortion can give a site a gradient or an asymmetry that the structure's symmetry forbids. Where it makes a site's atoms differ, the largest is given. An NQR line leaves out the hyperfine field of that order, which would split it.", "The remaining notes are on the crystal's structure and ground state.", "A partly filled 5f shell has several states in r²SCAN, and a calculation can end in one that is up to 0.1 eV per atom above the lowest, with another gap and another ranking of the magnetic orders. An order of the 5f electrons can distort a crystal far more here than it really does: in our tests it strained a cubic one by 3.5%.", "The ground state's moments on uranium are the spins alone, without the orbital moments that spin–orbit coupling brings. The real moments on uranium, and their order, may be quite different, or they may vanish.", "r²SCAN puts the filled 5f levels of uranium too high and the empty ones too low, so the real gap may be much wider than r²SCAN's, as it was by 1.5 to 2 eV in our tests of three dioxides.", "With spin–orbit coupling a gap in r²SCAN+rVV10 is usually too narrow, so it needn't be nearer the real one than the gap without.", "r²SCAN+rVV10 can choose the wrong magnetic order, or give one to a crystal that really has none."], "caution": "Some of these results are doubtful; see the notes after them.", "structure": {"cell": {"a": 7.994, "b": 3.891, "c": 6.926, "beta": 106.53}, "sites": [["U", "2a", 0, 0.233, 0], ["O", "2a", 0.0005, 0.2396, 0.6414], ["I", "2a", 0.304, 0.2575, 0.4139], ["Br", "2a", 0.7311, 0.2618, 0.2272]], "relaxed_in": "r²SCAN+rVV10", "starting_structure": "a calculated one from the Alexandria database"}, "values": {"sites": {"U": {"Vzz_1e21_V_per_m2": null}, "O": {"Vzz_1e21_V_per_m2": -2.34, "asymmetry": 0.85, "isotope": "17O", "quadrupole_coupling_size_MHz": 1.45, "highest_NQR_line_MHz": 0.394}, "I": {"Vzz_1e21_V_per_m2": 14.4, "asymmetry": 0.25, "isotope": "127I", "quadrupole_coupling_size_MHz": 240, "highest_NQR_line_MHz": 71.0}, "Br": {"Vzz_1e21_V_per_m2": 7.93, "asymmetry": 0.27, "Vzz_axis": "at 50° to its shortest bond (to U)", "isotope": "79Br", "quadrupole_coupling_size_MHz": 59.2, "highest_NQR_line_MHz": 30.0}}}, "ground_state": {"method": "r²SCAN+rVV10", "program": "dft", "energy_above_hull_meV_per_atom": 0, "magnetic_order": "ferromagnetic", "kind_of_order_is_decided_in_this_method": false}, "notes_on_the_results": {"notes": ["In 10²¹ V/m², Vzz comes out as +48.0 (asymmetry 0.26) at U. That isn't given as a value, since the f shell may be partly filled, and this calculation can't be relied on for which of its orbitals are filled.", "By Löwdin's projections, Br's p orbital along the axis of Vzz holds 1.72 electrons, and the two across it 1.77 each on average. These counts move charge from anions to cations, so they compare only between sites with like neighbours, and to about 0.03 electron. In our tests an imbalance of under 0.2 electron followed the gradient poorly.", "Where the asymmetry is near 1, Vzz's sign and axis say little.", "The remaining notes are on the crystal's structure and ground state.", "The crystal's relaxation began in space group R3m with 4 atoms in the primitive cell, and didn't keep that symmetry."]}, "run_times": {"this_property": ["r²SCAN+rVV10 single point with electric field gradients (16 atoms, 120 k-points, spin-polarised): 2.3 min on 16 vCPUs (AMD EPYC).", "r²SCAN+rVV10 single point (16 atoms, 120 k-points, spin-polarised): 2.1 min on 16 vCPUs (AMD EPYC).", "Together these used 71 vCPU-minutes."]}}